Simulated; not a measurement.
{"formula": "Ag2MnInSe4", "space_group": "I-4", "property": "magnetic ground state among collinear orders", "method": {"name": "r²SCAN+rVV10", "program": "dft", "known_error": "On metals of V to Ni other than oxides and halides in our tests, it told rightly whether a magnet has a net moment or is an antiferromagnet in 82 of 96, made strong magnets' net moments 14% too large on average, and gave moments to 13 of 22 that have no magnetic order. Its competing phases and elements may have used any of our builds. Put on one zero, their energies agreed within 0.13 meV per atom in nine of ten, but about one magnetic run in fifty ended in another state."}, "notes": ["The moments are spins alone, and a site's is that within a sphere whose radius is about 0.4 of its atom's shortest bond.", "A label such as Ag1 counts that element's sites, in the structure's order.", "The polarisation is averaged over about 0.1 eV.", "Without a U, r²SCAN+rVV10 can turn an insulating sulfide or selenide with moments into a metal, as r²SCAN did GaV₄S₈ in our tests, though most such metals had no gap in HSE06 either.", "r²SCAN+rVV10 can give a metal moments that are too large, or that the real one lacks, and can choose the wrong order."], "caution": "Some of these results are doubtful; see the notes after them.", "structure": {"cell": {"a": 6.005, "c": 11.556}, "sites": [["Ag", "2a", 0, 0, 0], ["Ag", "2c", 0, 0.5, 0.25], ["Mn", "2b", 0, 0, 0.5], ["In", "2d", 0, 0.5, 0.75], ["Se", "8g", 0.2385, 0.2404, 0.6201]], "relaxed_in": "r²SCAN+rVV10", "starting_structure": "a calculated one from the Alexandria database"}, "values": {"magnetic_order": "ferromagnetic", "kind_of_order_is_decided_in_this_method": true, "net_moment_μB_per_formula_unit": 4.0, "magnetisation_T": 0.22, "site_moments_μB": {"Ag1": -0.06, "Ag2": -0.07, "Mn": 4.01, "Se": -0.07}, "spin_polarisation_at_fermi_level_percent": 100, "whole_band_gap_of_the_insulating_spin_eV": 1.7, "list_of_orders": [{"order": "parallel spins", "energy_meV_per_magnetic_atom": 0}, {"order": "spins opposed in 1/4 of the Mn–Mn pairs at 6.01 Å and 1/4 at 7.17 Å", "energy_meV_per_magnetic_atom": 53}, {"order": "spins opposed in all of the Mn–Mn pairs at 6.01 Å and half at 7.17 Å", "energy_meV_per_magnetic_atom": 77}, {"order": "spins opposed in half of the Mn–Mn pairs at 6.01 Å and half at 7.17 Å", "energy_meV_per_magnetic_atom": 103}]}, "ground_state": {"method": "r²SCAN+rVV10", "program": "dft", "energy_above_hull_meV_per_atom": 57}, "notes_on_the_results": {"notes": ["By their coarse meshes of k-points, the list's energies can be several meV off.", "This is the lowest state found from seven collinear starts. The list's distances and energies, per Mn, are from rougher runs with fewer k-points, on the structure relaxed from parallel spins. With the two compared states relaxed and with the full k-points, the best other state of short period (spins opposed in all of the pairs at 6.01 Å and half at 7.17 Å) lies 67 meV per Mn higher. An order that turns over less often, as with two layers up and two down, or unevenly, as with one spin in four, lies closer to parallel spins, at +53 meV per Mn in the rougher runs, but isn't counted as the best other state. The list leaves out further states, from +113 up.", "The Mn ions lie on a symmetry axis and, by a rough count from the net moment, may have their d level partly filled. Uniform strains that split it led to no clearly lower state, but no run started from a Jahn–Teller distortion that alternates from ion to ion. So r²SCAN+rVV10 could have missed a gap that needs such a distortion, or an order of the orbitals or charges.", "It is a half-metal, with its gap in the minority spin."]}}